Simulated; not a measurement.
{"material": "amorphous Sn₅₇Zn₄₃ oxide", "nominal_atomic_percent": {"O": 61.09, "Sn": 22.18, "Zn": 16.73}, "how_its_cells_were_made": "The learned potential PET-MAD-S 1.6 cooled 6 melts of about 99 atoms (starting temperature 3200 to 3600 K) at 70 to 220 K/ps, with its pressure corrected to DFT's, to 45% of their starting temperature, and then to 300 K in a few ps. VASP, in r²SCAN+rVV10 without spin, then relaxed each glass's atoms and volume at 0 K. Springs kept the hot anions from pairing. So fast a quench leaves more disorder than a real glass has, and the composition may really crystallise or unmix.", "cell": "Number 2 of 6. One cell's values scatter about the glass's.", "atoms_in_the_cell": {"O": 60, "Sn": 22, "Zn": 16}, "structure": {"method": "A learned potential's quench, last relaxed in r²SCAN+rVV10 by our DFT code.", "cubic_cell_side_angstrom": 10.672, "positions_angstrom": {"O": [[10.65, 2.98, 7.37], [10.04, 10.42, 3.5], [5.06, 1.0, 4.12], [3.17, 9.93, 8.69], [5.2, 8.72, 6.78], [9.8, 5.24, 9.13], [2.13, 5.62, 2.15], [10.06, 2.43, 9.63], [8.93, 8.03, 3.58], [3.8, 3.35, 3.57], [3.48, 1.09, 0.69], [6.44, 6.28, 6.42], [3.75, 9.74, 2.54], [7.72, 2.49, 8.56], [9.69, 3.07, 4.79], [4.42, 6.73, 8.87], [0.35, 0.07, 8.25], [7.18, 9.82, 5.13], [2.67, 10.67, 5.97], [0.98, 5.71, 4.62], [9.3, 5.36, 3.24], [2.0, 3.32, 5.39], [8.4, 3.9, 1.01], [4.59, 7.54, 0.89], [2.31, 8.43, 10.66], [10.12, 6.59, 0.86], [9.03, 8.96, 0.41], [8.34, 10.35, 8.72], [8.58, 8.34, 6.73], [6.84, 2.92, 5.98], [6.89, 4.62, 3.64], [0.24, 7.94, 8.55], [4.14, 2.19, 6.54], [5.93, 2.29, 1.54], [3.39, 7.19, 4.06], [1.47, 3.04, 0.3], [6.08, 0.56, 7.06], [6.25, 9.94, 1.55], [5.31, 2.16, 9.65], [9.2, 5.49, 6.31], [8.94, 0.69, 6.12], [0.35, 8.88, 5.7], [7.15, 6.58, 1.31], [7.77, 1.72, 3.38], [1.83, 1.11, 3.54], [10.36, 2.62, 2.4], [0.53, 10.6, 0.55], [7.84, 7.02, 9.05], [1.47, 5.04, 7.3], [4.38, 4.36, 0.95], [6.02, 9.35, 9.38], [3.9, 5.29, 5.66], [2.61, 3.0, 8.72], [6.0, 7.4, 3.89], [1.91, 5.55, 9.76], [8.27, 1.18, 0.42], [6.75, 4.79, 9.96], [1.12, 8.24, 2.76], [5.0, 4.28, 7.93], [2.58, 7.8, 6.73]], "Sn": [[1.53, 9.48, 7.22], [9.2, 9.44, 5.02], [3.23, 3.94, 7.02], [9.44, 1.45, 7.93], [7.1, 2.78, 10.56], [4.81, 7.15, 5.57], [0.14, 4.3, 5.84], [5.88, 2.5, 7.71], [8.48, 5.79, 10.67], [7.0, 9.41, 7.38], [2.8, 5.06, 3.94], [0.77, 3.95, 9.14], [3.21, 1.7, 4.79], [10.55, 1.76, 0.71], [9.37, 6.81, 7.79], [7.48, 10.06, 10.65], [3.5, 2.95, 10.56], [7.68, 6.55, 3.22], [4.91, 0.66, 2.09], [4.21, 8.45, 9.77], [8.64, 3.47, 3.04], [7.01, 1.14, 5.06]], "Zn": [[2.47, 6.55, 8.19], [0.28, 6.03, 2.54], [6.14, 5.89, 8.31], [4.24, 10.49, 7.04], [0.87, 7.03, 10.36], [5.38, 5.85, 0.34], [10.0, 8.95, 2.09], [7.32, 4.75, 5.72], [5.25, 8.45, 2.51], [1.55, 7.65, 4.79], [2.74, 7.47, 1.79], [2.3, 10.45, 10.52], [5.4, 3.8, 2.62], [10.2, 9.54, 9.62], [10.61, 1.5, 4.03], [1.84, 9.97, 3.07]]}}, "density": {"method": "The volume that VASP's r²SCAN+rVV10 gave after the learned potential's quench.", "known_error": "It was 4% from the measured density (root mean square) in 45 oxide glasses and dense films.", "g_per_cm3": 6.31}, "thermal_conductivity": {"method": "Calculated by the harmonic theory of Allen and Feldman, in r²SCAN+rVV10 without spin, by our plane-wave PAW DFT code. That relaxed the cell's atoms again at its volume, to 0.003 eV/Å, and found its force constants by perturbation theory, at 500 eV and Γ. They were interpolated to 4×4×4 wavevectors, with the long-ranged forces of the Born charges. A mode's diffusivity sums its couplings to the others by the heat flux, and we gave that sum's delta function a Gaussian's standard deviation of 1 meV, which is four spacings of the lower half of the modes. The modes have Bose–Einstein statistics, and the structure is frozen at every temperature. Anharmonicity, the long free paths of sound waves, any electrons' heat and a film's interfaces are left out.", "known_error": "It usually reads low, and it failed its check on films. For about 55 bulk oxide glasses at room temperature, it gave a median 0.8 of the measured value, and 0.65 to 1.1 for eight in ten. About a quarter of those were measured as diffusivities, which we multiplied by our own heat capacities. For 19 oxide and nitride films the median was 0.8 too, but that range was 0.5 to 1.6, and it predicted the changes between one laboratory's films no better than assuming none. In–Zn and In–Ga–Zn oxides read 0.45 to 0.75, and no oxide of Hf or Zr could be checked. Other temperatures are nearly unchecked, and the cold values can be much lower still, as Si₃N₄'s was at 100 K.", "at_300_k_w_per_m_k": 0.809, "along_x_y_and_z_at_300_k_w_per_m_k": [0.841, 0.828, 0.756], "by_temperature_w_per_m_k": {"100 K": 0.447, "150 K": 0.59, "200 K": 0.69, "250 K": 0.76, "300 K": 0.809, "400 K": 0.869, "500 K": 0.902, "600 K": 0.921}}, "dielectric_response": {"method": "Perturbation theory in r²SCAN+rVV10 by our DFT code, on a shifted 2×2×2 mesh, with the ions' part from the harmonic modes at Γ. One soft mode can dominate that part in a cell.", "known_error": "These weren't themselves checked against measurements. In 356 oxide cells both constants were a median 2% above those of a method in VASP, whose static constant erred by about 25% against measured oxides. That one was 1.6 to 1.8 times too high for five of nine films with much La or Zr, and only 0.4 to 0.6 of the four highest measured constants, those of Nb₂O₅, SrTa₂O₆, LaLuO₃ and a bismuth borate.", "electronic_dielectric_constant": 4.38, "static_dielectric_constant": 15.9, "mean_born_charges_e": {"O": -2.06, "Sn": 4.04, "Zn": 2.19}}, "notes_on_the_results": {"remarks": ["1 of the 6 melts showed Bragg peaks at first, and ended amorphous only when cooled again, faster."]}, "run_times": ["r²SCAN+rVV10 relaxation, perturbation theory with a field and Allen–Feldman sums in our DFT code (98 atoms): 587 s on 16 vCPUs (AMD EPYC)."]}